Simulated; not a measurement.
{"material": "amorphous SiO₂/largely crystalline HfO₂ with an oxide layer of Bi", "family": "dipole layers between amorphous silica and largely crystalline hafnia", "design": {"dopant": "Bi", "codopant": null, "share": 50}, "added_cations_1e14_per_cm2": {"Bi": 7.26}, "method": "Learned potentials made this structure. NEP89 quenched the two films, and PET-MAD relaxed them, and then, with every mass set to 25 u, melted the middle of the stack at 5000 K, held it at 3200 K for 4.5 ps, cooled it to 1400 K in 9 ps and then to 100 K, and relaxed it. r²SCAN at 500 eV (PAW, Γ point, dipole correction) then relaxed it for up to 12 steps, towards 0.12 eV/Å. Atoms tagged 0 stayed where the potentials put them, and those tagged 2 moved as one body. The undoped stacks' and crystalline oxides' values were calculated beforehand in the DFT code, with the same PAW files. A threshold shift is the vacuum step of a blank, which is the same stack with a layer of HfO₂, less this stack's.", "check_against_measurements": "This method missed its check: for six elements, differences between mean shifts were 0.32 V off, where 0.25 was allowed and predicting no change gives 0.44. That supports a large change's direction, and not its size. The other quantities are unchecked. No measured shift was compared for Bi.", "limits": "There is no silicon channel, gate metal or fixed charge, and the layer was put at the interface by hand. The potentials have no explicit long-range electrostatics. PET-MAD's energies favour large dipoles more than r²SCAN's do, so it probably exaggerates differences between layers. The slab's free faces can set its gap. The melt's height is fixed by an assumed volume for each oxide, which the added thickness mostly repeats.", "note": "This is one small glass. Its step scatters from glass to glass by 0.6 to 1.2 V, depending on the layer, so only the mean of many is a prediction. A state's shares are as the DFT code divides it among the atoms, and another division would give other shares.", "zero_of_the_shifts": "The blank only adds HfO₂ to HfO₂, which should shift nothing, yet its vacuum step lies 0.26 ± 0.05 V from that of the stack with no layer, for an unknown cause. So the zero of these shifts is unsure by about that much, and those from the blank were mostly more negative than the measured ones.", "threshold_shift_of_all_cells_V": {"mean": -0.673, "standard_error": 0.064, "cells": 128, "mean_from_the_stack_with_no_layer": -0.408}, "r2SCAN": {"vacuum_step_hafnia_less_silica_eV": -1.706, "slab_gap_eV": 3.017, "highest_filled_state_shares": {"O": 0.81, "Si": 0.04, "Hf": 0.0, "Bi": 0.15}, "lowest_empty_state_shares": {"O": 0.43, "Si": 0.0, "Hf": 0.07, "Bi": 0.49}, "threshold_shift_V": 0.066, "largest_force_left_eV_per_angstrom": 0.078, "dopants": {"Bi": {"effective_coordination_number": 3.45, "oxygen_bond_angstrom": 2.158, "share_of_its_oxygens_on_Si": 0.57, "share_of_its_oxygens_on_Hf": 0.35}}, "Si_O_Si_bridges": 42, "oxygens_on_one_Si": 12, "O_O_bonds": 0}, "HSE06_on_that_structure": {"vacuum_step_hafnia_less_silica_eV": -1.794, "slab_gap_eV": 3.811}, "structure_from_the_learned_potentials": {"cell_angstrom": [10.5, 10.5, 30.0], "elements": "O O Si O Si O Si O O O O Si O Si O O Si O O O O O O Si O O O O Si O O O Si Si Si O O Si O O Si O Si O O Si Si O O Si O Si Si O Si Si O O O O O O O O O O O Si O O Si Si O O Hf Hf O O O Hf Hf O O O O Hf Hf O Hf O Hf Hf O O O O O O O Hf Hf O O O O O O O O O Hf Hf O O O Hf Hf O O Hf O Hf O O O O Hf O Hf Hf O Hf Hf O O O O O Hf O Hf O O O O Bi Bi O O O O Bi O O O O Bi Bi O Bi O Bi O Bi", "tags": "00001100111011010101000000110000100001011011001110101111010001100100101011122122111212212221211121221111211112211212122221222111222112221212122111111111111111111111", "positions_angstrom": [[2.664, 7.051, 7.653], [5.564, 3.476, 8.124], [6.219, 0.589, 7.154], [2.446, 10.055, 9.064], [1.571, 2.793, 14.314], [5.606, 1.006, 10.428], [6.163, 3.412, 6.623], [1.375, 8.033, 5.62], [7.542, 9.947, 13.032], [6.8, 6.65, 10.243], [10.075, 0.323, 12.87], [8.824, 4.387, 7.442], [3.143, 1.096, 11.575], [4.538, 1.837, 11.38], [7.292, 1.156, 8.266], [0.991, 5.513, 11.195], [5.41, 6.345, 6.13], [4.178, 7.157, 9.976], [6.736, 7.254, 5.821], [0.309, 10.188, 10.361], [0.376, 8.959, 7.871], [8.032, 5.595, 8.121], [9.531, 3.603, 8.682], [0.558, 3.048, 8.704], [3.46, 4.846, 8.702], [6.916, 9.828, 6.42], [2.491, 3.384, 15.511], [4.425, 3.329, 10.593], [0.179, 8.973, 6.273], [4.008, 6.889, 5.436], [3.392, 2.081, 8.724], [5.607, 4.732, 5.806], [0.818, 3.952, 11.594], [7.649, 8.38, 6.612], [3.836, 6.4, 8.58], [9.908, 4.815, 6.301], [5.872, 1.86, 6.157], [8.521, 0.604, 12.444], [5.21, 6.528, 7.729], [1.317, 7.835, 10.033], [9.207, 3.31, 13.635], [7.77, 8.082, 8.222], [5.409, 6.974, 11.056], [9.388, 6.818, 10.043], [9.162, 8.438, 5.974], [3.307, 0.58, 8.102], [7.998, 6.804, 9.184], [8.255, 2.025, 13.307], [9.818, 3.782, 12.194], [0.934, 4.253, 6.196], [10.457, 2.999, 14.647], [4.21, 3.451, 8.988], [7.088, 1.531, 9.9], [5.264, 2.384, 12.728], [1.055, 9.276, 9.278], [6.609, 8.621, 13.238], [0.987, 2.714, 5.574], [1.791, 3.512, 12.845], [1.383, 4.032, 7.725], [1.86, 5.415, 5.562], [4.829, 0.07, 7.85], [1.052, 3.064, 10.255], [8.202, 0.793, 10.869], [2.594, 0.757, 6.647], [7.766, 3.491, 6.642], [7.193, 3.107, 10.239], [0.278, 0.039, 5.766], [2.464, 6.873, 6.033], [5.661, 8.341, 11.926], [0.528, 1.597, 7.956], [0.262, 6.946, 10.886], [1.073, 1.298, 6.426], [4.669, 5.331, 18.962], [10.073, 5.21, 18.936], [8.635, 5.198, 20.414], [2.458, 8.722, 24.143], [0.988, 8.725, 22.75], [5.653, 10.397, 17.085], [8.958, 8.733, 22.542], [2.46, 1.72, 24.143], [8.664, 8.743, 20.412], [10.092, 10.423, 20.82], [7.578, 6.956, 20.66], [1.312, 10.473, 24.564], [4.744, 8.702, 18.967], [2.459, 5.218, 24.141], [10.376, 3.471, 23.028], [4.854, 3.492, 20.818], [7.713, 5.223, 24.127], [3.757, 6.97, 24.513], [5.122, 6.972, 23.037], [3.466, 1.802, 20.418], [3.756, 10.471, 24.518], [7.187, 5.195, 18.853], [5.517, 6.934, 17.042], [10.038, 8.64, 18.872], [8.959, 1.722, 22.545], [1.75, 1.16, 14.296], [0.991, 5.22, 22.744], [5.12, 10.472, 23.04], [3.384, 5.267, 20.519], [2.034, 8.55, 18.872], [2.314, 0.121, 20.291], [1.333, 0.167, 17.09], [3.704, 8.726, 22.557], [7.579, 10.485, 20.607], [10.084, 6.972, 20.901], [4.797, 1.674, 18.918], [4.808, 10.487, 20.865], [6.234, 8.723, 22.744], [5.123, 3.471, 23.037], [0.835, 3.546, 19.277], [10.274, 1.758, 18.966], [6.236, 1.72, 22.751], [10.086, 3.486, 20.895], [10.378, 6.972, 23.026], [3.416, 8.761, 20.428], [9.009, 6.975, 24.495], [6.566, 10.47, 24.562], [7.711, 8.723, 24.129], [8.962, 5.224, 22.542], [6.103, 7.017, 19.204], [1.312, 3.472, 24.564], [9.008, 10.475, 24.506], [3.708, 1.719, 22.557], [9.811, 7.147, 15.401], [0.785, 10.305, 18.975], [2.265, 6.955, 20.777], [7.714, 1.721, 24.133], [10.374, 10.475, 23.03], [3.756, 3.468, 24.513], [6.096, 10.456, 19.11], [8.744, 1.688, 20.385], [6.236, 5.223, 22.743], [6.567, 3.476, 24.558], [1.315, 6.969, 24.559], [4.831, 6.974, 20.885], [9.007, 3.474, 24.498], [0.819, 6.962, 19.327], [3.708, 5.218, 22.557], [6.139, 3.417, 19.163], [0.99, 1.723, 22.748], [6.568, 6.974, 24.557], [7.26, 8.693, 18.857], [7.31, 1.75, 18.825], [4.597, 8.828, 16.315], [6.462, 4.022, 12.047], [5.011, 3.583, 17.108], [5.096, 5.713, 11.99], [7.559, 7.306, 13.465], [7.582, 3.442, 20.65], [7.904, 6.335, 15.253], [8.32, 4.502, 14.248], [1.47, 8.934, 14.567], [2.41, 2.408, 18.513], [0.048, 7.661, 12.336], [3.623, 1.882, 16.827], [0.23, 10.471, 15.302], [5.713, 8.797, 14.569], [0.911, 6.998, 14.123], [2.069, 5.31, 18.763], [1.561, 10.222, 12.091], [2.25, 3.521, 20.75], [3.91, 5.367, 17.001]]}, "structure_after_r2SCAN": {"cell_angstrom": [10.5, 10.5, 30.0], "elements": "O O Si O Si O Si O O O O Si O Si O O Si O O O O O O Si O O O O Si O O O Si Si Si O O Si O O Si O Si O O Si Si O O Si O Si Si O Si Si O O O O O O O O O O O Si O O Si Si O O Hf Hf O O O Hf Hf O O O O Hf Hf O Hf O Hf Hf O O O O O O O Hf Hf O O O O O O O O O Hf Hf O O O Hf Hf O O Hf O Hf O O O O Hf O Hf Hf O Hf Hf O O O O O Hf O Hf O O O O Bi Bi O O O O Bi O O O O Bi Bi O Bi O Bi O Bi", "tags": "00001100111011010101000000110000100001011011001110101111010001100100101011122122111212212221211121221111211112211212122221222111222112221212122111111111111111111111", "positions_angstrom": [[2.664, 7.051, 7.653], [5.564, 3.476, 8.124], [6.219, 0.589, 7.154], [2.446, 10.055, 9.064], [1.48, 2.81, 14.209], [5.618, 1.01, 10.443], [6.163, 3.412, 6.623], [1.375, 8.033, 5.62], [7.706, 9.845, 12.947], [6.76, 6.547, 10.209], [10.146, 0.383, 12.768], [8.824, 4.387, 7.442], [3.139, 1.145, 11.538], [4.552, 1.851, 11.38], [7.292, 1.156, 8.266], [0.925, 5.494, 11.081], [5.41, 6.345, 6.13], [4.165, 7.156, 9.974], [6.736, 7.254, 5.821], [0.309, 10.199, 10.344], [0.376, 8.959, 7.871], [8.032, 5.595, 8.121], [9.531, 3.603, 8.682], [0.558, 3.048, 8.704], [3.46, 4.846, 8.702], [6.916, 9.828, 6.42], [2.38, 3.466, 15.375], [4.455, 3.347, 10.59], [0.179, 8.973, 6.273], [4.008, 6.889, 5.436], [3.392, 2.081, 8.724], [5.607, 4.732, 5.806], [0.726, 3.96, 11.537], [7.649, 8.38, 6.612], [3.836, 6.4, 8.58], [9.908, 4.815, 6.301], [5.872, 1.86, 6.157], [8.575, 0.57, 12.346], [5.21, 6.528, 7.729], [1.302, 7.839, 10.023], [9.115, 3.271, 13.577], [7.77, 8.082, 8.222], [5.404, 6.964, 11.038], [9.34, 6.867, 10.042], [9.162, 8.438, 5.974], [3.307, 0.58, 8.102], [7.968, 6.798, 9.177], [8.226, 1.96, 13.206], [9.731, 3.827, 12.165], [0.934, 4.253, 6.196], [10.373, 2.957, 14.572], [4.21, 3.451, 8.988], [7.096, 1.522, 9.888], [5.256, 2.394, 12.735], [1.051, 9.277, 9.268], [6.707, 8.572, 13.139], [0.987, 2.714, 5.574], [1.713, 3.559, 12.776], [1.383, 4.032, 7.725], [1.86, 5.415, 5.562], [4.829, 0.07, 7.85], [1.016, 3.017, 10.255], [8.23, 0.742, 10.784], [2.594, 0.757, 6.647], [7.766, 3.491, 6.642], [7.212, 3.085, 10.246], [0.278, 0.039, 5.766], [2.464, 6.873, 6.033], [5.757, 8.352, 11.822], [0.528, 1.597, 7.956], [0.228, 6.95, 10.85], [1.073, 1.298, 6.426], [4.498, 5.39, 18.618], [9.891, 5.304, 18.578], [8.444, 5.292, 20.044], [2.228, 8.822, 23.781], [0.757, 8.825, 22.387], [5.462, 10.502, 16.774], [8.728, 8.833, 22.18], [2.23, 1.82, 23.78], [8.473, 8.827, 20.043], [9.891, 10.524, 20.477], [7.375, 7.044, 20.303], [1.082, 10.573, 24.202], [4.553, 8.784, 18.591], [2.229, 5.318, 23.778], [10.145, 3.571, 22.665], [4.64, 3.585, 20.466], [7.482, 5.324, 23.765], [3.527, 7.071, 24.151], [4.892, 7.072, 22.675], [3.259, 1.911, 20.08], [3.526, 10.571, 24.156], [7.022, 5.285, 18.482], [5.365, 6.986, 16.725], [9.855, 8.757, 18.503], [8.728, 1.822, 22.183], [1.728, 1.188, 14.194], [0.76, 5.321, 22.382], [4.89, 10.572, 22.678], [3.18, 5.355, 20.151], [1.851, 8.653, 18.53], [2.127, 0.208, 19.997], [1.287, 0.333, 16.858], [3.474, 8.826, 22.195], [7.396, 10.578, 20.257], [9.881, 7.079, 20.522], [4.627, 1.753, 18.608], [4.614, 10.556, 20.512], [6.004, 8.824, 22.382], [4.893, 3.571, 22.675], [0.651, 3.635, 18.912], [10.093, 1.85, 18.62], [6.006, 1.82, 22.388], [9.876, 3.586, 20.523], [10.147, 7.073, 22.664], [3.232, 8.843, 20.068], [8.779, 7.076, 24.133], [6.336, 10.57, 24.2], [7.481, 8.824, 23.767], [8.732, 5.324, 22.18], [5.912, 7.095, 18.848], [1.082, 3.572, 24.202], [8.777, 10.575, 24.143], [3.478, 1.819, 22.194], [9.901, 6.861, 15.341], [0.62, 10.406, 18.69], [2.051, 7.032, 20.406], [7.484, 1.821, 23.771], [10.144, 10.575, 22.668], [3.526, 3.568, 24.151], [5.921, 10.548, 18.78], [8.546, 1.796, 20.018], [6.006, 5.324, 22.381], [6.337, 3.576, 24.196], [1.084, 7.07, 24.196], [4.615, 7.074, 20.52], [8.777, 3.574, 24.136], [0.63, 7.056, 18.948], [3.478, 5.318, 22.194], [5.947, 3.512, 18.806], [0.76, 1.824, 22.386], [6.338, 7.074, 24.194], [7.074, 8.776, 18.504], [7.131, 1.845, 18.47], [4.477, 8.874, 16.01], [6.426, 4.043, 12.006], [4.888, 3.62, 16.794], [5.055, 5.771, 12.043], [7.599, 7.222, 13.4], [7.376, 3.543, 20.297], [7.911, 6.264, 15.208], [8.163, 4.382, 14.244], [1.427, 8.908, 14.545], [2.265, 2.492, 18.236], [0.044, 7.615, 12.324], [3.497, 1.87, 16.562], [0.15, 10.476, 15.128], [5.792, 8.821, 14.432], [0.99, 6.951, 14.048], [1.902, 5.398, 18.375], [1.625, 10.23, 12.016], [2.026, 3.636, 20.419], [3.768, 5.376, 16.625]]}, "run_times": ["melt and quench of 2 cells with the learned potential PET-MAD, 64 runs (164 atoms): 2,056 to 6,137 s each on 4 vCPUs (AMD EPYC, Intel Xeon).", "r²SCAN relaxation, 128 runs (164 atoms): 102 to 1,683 s each on 16 vCPUs (AMD EPYC, Intel Xeon).", "HSE06 single point, 4 runs (164 atoms): 392 to 1,036 s each on 16 vCPUs (AMD EPYC, Intel Xeon)."]}